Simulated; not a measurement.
{"formula": "V4As3", "space_group": "C2/m", "property": "magnetocrystalline anisotropy and orbital moments", "method": {"name": "r²SCAN with spin–orbit coupling, in the projected form, by second variation, summed by tetrahedra, without the spins' canting", "program": "dft", "known_error": "On 20 ferromagnetic metals in our tests, given their measured structures and orders, it had the measured easy direction for 16 and the anisotropy constant within a factor of two for 10, but another order can reverse its sign. r²SCAN has no unique form for spins that can tilt. On 60 random magnets with small cells, in the DFT code but with smearing, older PAW data and coarser k-meshes, the spin–orbit part in its multicollinear form, which we trust less, differed from the projected form's by a median of 21%, and had the other sign for 6."}, "notes": ["In the calculated order, spins are opposed in all of the V2–V5 pairs at 2.69 Å and in all of the V2–V4 pairs at 2.85 Å. An element's sites are numbered as they come in the structure. The real crystal's pattern can be another.", "The anisotropy is for 0 K, and includes the dipolar energy. We haven't tested the orbital moments against measurements.", "The remaining notes are on the crystal's structure and ground state.", "r²SCAN can give a metal moments that are too large, or that the real one lacks, and can choose the wrong order.", "r²SCAN's large moments on V made several metals' volumes over 5% too large in our tests."], "values": {"anisotropy_constant_MJ_per_m3": 0.15, "anisotropy_energy_meV_per_magnetic_atom": 0.025, "easy_axis": "[1 0 0.85]", "hard_axis": "[−0.31 0 1]", "direction_is_clear_of_the_k_point_error": true, "orbital_moments_μB": {"spins along [1 0 0.85]": {"V1": -0.021, "V2": -0.014, "V3": -0.024, "V4": -0.019, "V5": -0.016}, "spins along b": {"V1": -0.013, "V2": -0.01, "V3": -0.017, "V4": -0.016, "V5": -0.009}}}, "structure": {"cell": {"a": 13.839, "b": 3.375, "c": 9.47, "beta": 100.52}, "sites": [["V", "2a", 0, 0, 0], ["V", "2c", 0, 0, 0.5], ["V", "4i", 0.2217, 0, 0.1614], ["V", "4i", 0.3457, 0, 0.5575], ["V", "4i", 0.4374, 0, 0.2814], ["As", "4i", 0.0686, 0, 0.2652], ["As", "4i", 0.1834, 0, 0.6527], ["As", "4i", 0.3643, 0, 0.0187]], "relaxed_in": "r²SCAN", "starting_structure": "a measured one from the Crystallography Open Database"}, "ground_state": {"method": "r²SCAN", "program": "dft", "energy_above_hull_meV_per_atom": 0, "magnetic_order": "antiferromagnetic"}, "notes_on_the_results": {"notes": ["Spin–orbit coupling is added to the collinear state by second variation. In r²SCAN the spin moments within atomic spheres are V1 ±1.52, V2 ±1.27, V3 ±1.68, V4 ±1.60, V5 ±1.38, As2 ±0.06, As3 ±0.05 μB.", "The easiest direction is [1 0 0.85]. Spins along b cost 0.0252 meV per magnetic atom more, and along [−0.31 0 1], the hardest, 0.0359. The barrier between the first two is K = 0.149 MJ/m³, to within about 0.005 from the k-points and how they are summed.", "In meV per magnetic atom, the energy along b less that along [1 0 0.85] is made of +0.0257 from spin–orbit coupling in second variation with smearing, −0.0017 from removing the smearing and +0.0012 from the dipolar fields between the atoms (without a sample's shape). Half the change in each element's spin–orbit energy is V +0.0329, As −0.0071. That splits what two elements cause together equally between them, and would add up to the first part if second order were exact.", "Orbital moments are means over a site's atoms, projected on orthogonalised (Löwdin) atomic orbitals, in second variation, and positive where parallel to the atom's spin.", "The dipolar part is summed over the spin density of the run without spin–orbit coupling. It leaves out each atom's field on itself, taking an atom to be all the points that lie nearest to it. With touching spheres as the atoms, it would be +0.0003 meV per magnetic atom, in place of +0.0012.", "In its projected form, r²SCAN sees the spin density only along the direction that is being tested, so a tilt of the spins away from that direction has no exchange field. Symmetry lets the spins cant when they lie along some of these directions. The projected form leaves out the energy of that canting, which can exceed the whole anisotropy, and reverse its sign.", "The finest k-mesh has 672 points. The directions' energies are summed on it by tetrahedra, which have no smearing but converge more slowly with the k-mesh. The density, the spin and orbital moments and the elements' shares have a Gaussian smearing of 0.1 eV. The PAW data and the cutoff, of 429 eV, are the defaults of the DFT code."]}, "run_times": {"this_property": ["r²SCAN single point (28 atoms, 84 k-points, spin-polarised): 92 s on 16 vCPUs (Intel Xeon).", "NumPy and SciPy, dipolar sum over the spin density: 16 s on 16 vCPUs (Intel Xeon).", "r²SCAN single point with force-theorem magnetic anisotropy, continued from the converged state, 2 runs (28 atoms, 84 k-points, spin-polarised): 7.3 min and 44 min (672-point k-mesh for the non-self-consistent bands) on 16 vCPUs (Intel Xeon).", "Together these used 14 vCPU-hours."]}}